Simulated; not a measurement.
{"property": "adsorption energy", "adsorbate": "Si(OEt)4", "adsorbate_name": "tetraethoxysilane", "adsorbate_formula": "C8H20O4Si", "surface": "Mo(110), with half a layer of O in threefold hollows (2×1)", "series": ["Adsorption of the compounds SiX4 on Mo(110), with half a layer of O in threefold hollows (2×1), changing the ligands", "Adsorption of Si(OEt)4 on metals with adsorbed O, changing the metal, with its usual cover of O", "Adsorption of Si(OEt)4 on the metals, nitrides and oxides that meet in selective deposition, changing the surface"], "definition": "The energy of the slab with one adsorbate, less those of the relaxed clean slab and the free adsorbate, so that a negative one means binding. It has no zero-point, thermal or spin–orbit term.", "method": "Plane-wave PAW DFT, with a dipole correction and Gaussian smearing of 0.2 eV, extrapolated to none. r²SCAN+rVV10 relaxed the slabs at a cutoff of 570 eV with a Γ-centred 3×3 mesh. rev-vdW-DF2 and vdW-DF2 each relaxed the lowest structure and its references again, with no search of its own (so a looser form may be lower in it) and with the slab scaled to its own lattice, at 510 eV (570 for vdW-DF2). The free adsorbate is in a box, at Γ with 0.01 eV of smearing, relaxed from a conformer that the learned potential OrbMol chose. The DFT code's cutoffs are the middle of a smooth edge, and its single points have its search for lower electronic states. The slab's runs have no spin.", "slab": "The slab was cut from the bulk crystal, with 4 atomic layers. The lowest 2 are held at the bulk's places. Its cell has 64 Mo and 8 O, and one adsorbate on one side, which is 0.89 per nm².", "search": "The learned potential PET-MAD with D3 and another learned potential proposed poses from 240 starts and 48 further moves. DFT took a few steps in 12 trials, and went on to relax 5. The search was for the whole molecule, and didn't look for its reactions, whose products may lie much lower. Starts were put in contact, so a barrier may lie between the gas and a structure here.", "known_errors": "This sort of face wasn't checked against measurements. On others r²SCAN+rVV10 mostly bound small adsorbates too strongly, with mean errors of 23% for atoms, radicals and CO on bare metals, 31% for other molecules there and 41% on bare conducting compounds. Against the RPA on its own structures, on Cu, Ru, Mo and TiN, r²SCAN+rVV10 bound molecules more strongly by 0.42 eV on average (44%, in 38 cases), and atoms and radicals by 0.45 eV (12%, in 17). rev-vdW-DF2 did so by 21% and 13%. In 70 random cases, two searches that were at least as thorough as this one differed by over 0.05 eV in five (by up to 1.2 eV, or about 50%), and in a sixth only one of them found a minimum with the molecule whole. So a lower structure is missed in a few per cent or more. In 25 cases, 1.3 to 2 times the area moved the energy by 0.02 eV on average (1%), and 0.19 at most. On ten metallic faces two more held layers moved CO's and O's energies by 0.06 eV on average (2%), and by 0.13 at most.", "notes": ["The pattern of O is borrowed from W(110)."], "adsorption_energy_eV": {"r²SCAN+rVV10": -1.71, "rev-vdW-DF2": -1.4, "vdW-DF2": -1.22}, "agreement": "The 3 functionals agree on the sign. They span 0.49 eV, or 29% of r²SCAN+rVV10's value.", "lower_product_from_another_start": {"about": "So in r²SCAN+rVV10 the whole adsorbate is at best metastable. The barrier to this wasn't calculated and may be high, and other products may lie lower.", "binding": "It is split into C6H15O3Si (bonded to the surface's Mo and O) and C2H5O (bonded to the surface's Mo). Within the adsorbate 1 Si–O bond opened. Within the slab 1 Mo–O bond opened.", "energy_from_the_same_zero_eV": {"r²SCAN+rVV10": -2.77, "rev-vdW-DF2": -2.35, "vdW-DF2": -2.0}}, "log10_of_the_desorption_rate_per_s": {"about": "Only an estimate, which takes the binding energy for the barrier. Its prefactor of 1e16 per second is assumed, and could be off by two or three powers of ten. Each 0.1 eV of error in the energy is about another, and r²SCAN+rVV10 mostly binds too strongly, so the true rate is probably higher, and may lie outside the range. A reaction may come first.", "150 °C": {"r²SCAN+rVV10": -4, "range_over_the_functionals": [-4, 1]}, "300 °C": {"r²SCAN+rVV10": 1, "range_over_the_functionals": [1, 5]}}, "in_r²SCAN+rVV10": {"geometry": {"about": "A bond here is a distance within 0.4 Å of the sum of two covalent radii, or 0.3 Å with H.", "binding": "2 of its O are each bonded to 1 Mo of the surface.", "bonds_to_the_surface": {"adsorbate O (which had bonds to 1 C and 1 Si) to surface Mo (which had 1 O among its neighbours)": {"ang": [2.51, 2.57], "bond_index_ICOBI": [0.14, 0.12]}}, "height_of_its_lowest_O_over_the_outermost_O_ang": 1.24, "its_most_changed_bonds_free_and_adsorbed_ang": {"C–O": [[1.427, 1.471], [1.427, 1.466], [1.427, 1.439], [1.427, 1.438]], "Si–O": [[1.625, 1.668], [1.625, 1.666], [1.625, 1.607], [1.625, 1.608]]}, "largest_move_in_the_slab_but_for_H_ang": {"Mo": 0.08}, "shortest_distance_to_its_periodic_images_ang": 2.84}, "parts_of_the_energy_eV": {"straining_the_slab": 0.11, "straining_the_adsorbate": 0.42, "between_its_periodic_images_without_the_slab": -0.04, "joining_the_two_in_those_shapes": -2.2}, "rVV10's_term_within_the_whole_eV": -1.09, "bader_charges_e": {"net_on_the_adsorbate's_atoms": 0.02, "at_its_closest_bonds_before_and_after": {"adsorbate O (which had bonds to 1 C and 1 Si)": [-1.42, -1.39], "surface Mo (which had 1 O among its neighbours)": [0.37, 0.48]}}, "dipole_of_the_free_adsorbate_debye": 0.01, "work_function_clean_and_covered_eV": [5.17, 4.0], "d_band_centre_of_the_clean_site_from_the_fermi_level_eV": {"Mo": -0.37}, "other_relaxed_structures": [{"binding": "2 of its O are each bonded to 1 Mo of the surface.", "closest_bonds": ["adsorbate O (which had bonds to 1 C and 1 Si) to surface Mo (which had 1 O among its neighbours), 2.47 Å", "adsorbate O (which had bonds to 1 C and 1 Si) to surface Mo (which had 1 O among its neighbours), 2.49 Å"], "energy_from_the_same_zero_eV": -1.55}], "structure": {"about": "In Å, from the slab's nearest atom, with z along the outward normal.", "cell_ang": [[10.891, 0.0, 0.0], [-3.63, 10.268, 0.0], [0.0, 0.0, 32.0]], "adsorbate": ["Si -1.94 -2.25 2.28", "C -0.12 -4.91 2.77", "C -1.38 -4.82 1.96", "O -1.54 -3.52 1.28", "H -0.13 -4.23 3.62", "H 0.75 -4.72 2.15", "H -0.05 -5.93 3.16", "H -2.28 -5.01 2.55", "H -1.36 -5.56 1.15", "C -5.57 -2.64 3.03", "C -4.32 -3.49 2.98", "O -3.15 -2.69 3.24", "H -6.44 -3.28 2.89", "H -5.66 -2.14 3.99", "H -5.56 -1.90 2.23", "H -4.34 -4.25 3.76", "H -4.23 -3.98 2.01", "C 1.66 -1.83 3.23", "C 0.40 -1.01 3.05", "O -0.77 -1.80 3.29", "H 1.70 -2.29 4.22", "H 1.73 -2.60 2.47", "H 2.53 -1.17 3.12", "H 0.37 -0.19 3.77", "H 0.37 -0.59 2.05", "C -3.38 0.40 3.01", "C -2.44 0.33 1.83", "O -2.31 -1.00 1.24", "H -3.46 1.45 3.31", "H -4.37 0.05 2.73", "H -3.03 -0.17 3.87", "H -2.85 0.96 1.03", "H -1.44 0.70 2.06"], "nearest_atoms_of_the_slab": ["O 0.00 0.00 0.00", "Mo -2.38 1.71 -1.21", "O 1.75 -5.17 0.01", "O -3.70 -5.19 -0.01", "O -4.60 -2.62 -0.01", "Mo -1.49 -0.89 -1.13", "Mo -2.27 -6.13 -1.15", "O 0.90 -2.57 0.03", "Mo -0.58 -3.45 -1.10", "O -0.95 2.54 -0.01", "O -2.78 -7.75 0.00", "O -5.49 -0.04 0.01", "Mo -3.18 -3.56 -1.13", "Mo 0.34 -6.00 -1.20", "Mo -4.08 -0.98 -1.13", "Mo -4.98 1.59 -1.13", "Mo 1.38 -0.97 -1.13", "Mo -6.04 -3.43 -1.19", "Mo 2.28 -3.54 -1.12", "Mo -6.92 -0.86 -1.19", "Mo 0.47 1.60 -1.14", "Mo -5.12 -6.01 -1.20"]}}, "as_the_other_functionals_relaxed_it": {"rev-vdW-DF2": {"lattice_longer_by_percent": 0.1, "binding": "1 of its O is bonded to 1 Mo of the surface.", "bond_from_its_O_to_Mo_ang": 2.56}, "vdW-DF2": {"lattice_longer_by_percent": 2.7, "binding": "Its O is near enough to the surface's Mo for a long or partial bond.", "distance_from_its_O_to_Mo_ang": 2.83}}, "orbital_levels_from_the_vacuum_eV": {"about": "An empty level within 1.2 eV of the vacuum is left out.", "r²SCAN+rVV10": {"free_adsorbate": {"highest_filled": -6.66}}}, "runs_below": "They are those on the slab with its adsorbate, and any that ran out of memory. The references' had like inputs, and are left out with their warnings. The first steps were stopped after six on purpose, which the DFT code can call a failure.", "run_times": ["run in the DFT code that needed more memory, 13 runs: 47 to 760 s each on 8 vCPUs (AMD EPYC, Intel Xeon).", "relaxations with a learned potential, and not DFT (105 atoms): 36 s on one shared H100.", "search for poses with the learned potential PET-MAD-S 1.6.0 and D3 (105 atoms): 1,435 s on 16 vCPUs (AMD EPYC).", "r²SCAN+rVV10 first steps from several poses in the DFT code, 4 runs (105 atoms): 685 to 3,183 s each on 16 vCPUs (AMD EPYC, Intel Xeon).", "r²SCAN+rVV10 relaxation, 5 runs (105 atoms): 538 to 2,309 s each on 16 vCPUs (AMD EPYC, Intel Xeon).", "r²SCAN+rVV10 single point, 3 runs (105 atoms): 222 to 780 s each on 16 vCPUs (AMD EPYC, Intel Xeon).", "rev-vdW-DF2 relaxation, 2 runs (105 atoms): 620 to 1,511 s each on 8 vCPUs (AMD EPYC, Intel Xeon).", "rev-vdW-DF2 single point, 2 runs (105 atoms): 159 to 293 s each on 16 vCPUs (Intel Xeon).", "vdW-DF2 relaxation, 2 runs (105 atoms): 506 to 916 s each on 16 vCPUs (AMD EPYC).", "vdW-DF2 single point, 2 runs (105 atoms): 85 to 213 s each on 16 vCPUs (AMD EPYC, Intel Xeon)."]}